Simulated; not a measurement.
{"formula": "Ba2SrTeO6", "space_group": "R-3", "property": "point defect", "of": {"defect": "Sb on Te's site"}, "method": {"name": "r²SCAN supercell at one k-point, searched from several starting structures in PBEsol, corrected for its size, and set against HSE06's band edges", "program": "VASP 6.6.1, with our DFT code for the band edges and the permittivity, and pydefect 0.10.1 for the correction", "known_error": "Twenty-four acceptors' levels were 0.26 eV from measured ones on average, and mostly too deep, and localised holes were up to 0.8 eV too deep; formation energies were 0.5 eV off for Schottky and Frenkel pairs, nearly all in halides, and a like calculation of neutral oxygen vacancies was 0.8 eV off."}, "notes": ["Charges from +1 to −1 were calculated, in a supercell of 60 atoms whose images lie 10.4 Å apart. There, at one mean-value k-point, away from Γ, VASP relaxed eleven defect structures with PBEsol, and then, with r²SCAN, the best at each charge that the defect held. A relaxation stops, often at its first step in the second functional, once it is predicted to gain under 4 meV more in the first or 8 meV in the second, and that gain is counted. One that runs out of steps may have up to 50 meV left. The size correction (after Kumagai and Oba) uses a static permittivity of 15.0 to 19.5 by axis.", "This Sb has no valence electron left to give once the defect's charge is −1, so at +1 the further holes are on the host's atoms. Only the nearest neighbours are listed, so longer bonds may be left out. HSE06 often makes so wide a gap too narrow, by a few tenths of an eV or, in the widest, by over 2 eV, so levels may lie further from one edge or both than is given, and one just inside the true gap may be missed. The edges' error also passes into the formation energies of charged states, and of those with a shallow or localised carrier.", "The remaining notes are on the crystal's structure and ground state.", "The gap in r²SCAN is typically 20 to 30% too narrow, by our tests."], "caution": "Some of these results are doubtful; see the notes after them.", "structure": {"cell": {"a": 6.113, "c": 14.745}, "sites": [["Ba", "6c", 0, 0, 0.2516], ["Sr", "3a", 0, 0, 0], ["Te", "3b", 0, 0, 0.5], ["O", "18f", 0.0399, 0.4721, 0.2422]], "relaxed_in": "r²SCAN", "starting_structure": "a calculated one from the Materials Project"}, "values": {"host_band_gap_eV": 5.28, "stable_charges": [1, 0, -1], "transition_levels": [{"charges": "+1/0", "above_valence_band_eV": null, "below_conduction_band_eV": null}, {"charges": "0/-1", "above_valence_band_eV": 1.24, "below_conduction_band_eV": 4.04, "kind": "hole localised at the defect"}], "formation_energy_with_fermi_level_at_valence_band_top_eV": {"+1": 0.01, "0": 0.55, "-1": 1.79}, "formation_energy_with_fermi_level_in_mid_gap_eV": -0.85, "growth_for_these_energies": {"favours_the_defect": "most", "chemical_potentials_from_elements_at_0_K_eV": {"Sb": -5.04, "Te": -5.33}, "in_equilibrium_with": ["O₂ gas at 1000 K and 1 bar", "solid BaO from the Materials Project", "solid SrO from the Materials Project", "solid Ba₃SrSb₂O₉ from the Materials Project"]}, "unpaired_electrons": {"+1": 0, "0": 1, "-1": 0}, "capture_of_a_carrier": {"charge_before": 0, "captures": "electron", "zero_phonon_line_eV": 4.05, "relaxation_energy_eV": 1.38, "mean_phonon_energy_meV": 50, "huang_rhys_factor": 27.9, "classical_barrier_to_nonradiative_capture_eV": 1.28, "emission_peak_if_radiative_eV": 2.66, "emission_width_at_300_K_eV": 0.72}}, "ground_state": {"method": "r²SCAN", "program": "our DFT code", "energy_above_hull_meV_per_atom": 0, "magnetic_order": "none"}, "notes_on_the_results": {"notes": ["Aligned by the mean electrostatic potential, HSE06's valence-band top lies 0.80 eV below r²SCAN's, and its conduction-band bottom 0.24 eV above r²SCAN's, whose gap is 4.24 eV with the supercell's settings. These values leave out spin–orbit coupling, which hardly changes the ground state's gap. Unless it is said below, a deep level stays put while those edges move, so its depth changes by that edge's shift.", "The level (+1/0) isn't settled, since if the localised hole comes out too deep, it comes out too near the valence band. The crossing (+1/−1) doesn't depend on that, and lies 0.89 eV above the valence-band top. At the level (0/−1) the hole is localised on a pair of O that were 2.80 Å apart. Its energy is taken from the orbital that it empties, in the distorted cell with that orbital filled, since r²SCAN would spread it out, and moves with the valence-band top from r²SCAN to HSE06.", "At a charge of −1, it has 6 O at 1.99 Å, where Te had 6 O at 1.93 Å. At a charge of +1, it has 6 O at 1.91 to 2.14 Å, where Te had 6 O at 1.93 Å, and 2 O atoms have moved 0.7 to 0.9 Å off their sites, and two O have formed a bond of 1.51 Å. At a charge of 0 the defect has the localised hole. It is shared by two O, which close from 2.80 to 2.38 Å and hold 46% and 43% of its orbital.", "At a charge of 0 the defect can capture an electron from the conduction-band bottom, which frees 4.05 eV. The atoms then move, by 4.1 amu^½ Å in mass-weighted distance, and give 1.38 eV to phonons, so the emission peaks at 2.66 eV. Of that relaxation, 0.40 eV is the correction for the cell's size, mostly for the ions' polarisation beyond it. The motion and its forces are only those within the cell. By the forces that set off that motion, the phonons' mean energy is 50 meV, and so the Huang–Rhys factor is 28. That makes the band 0.62 eV wide at half its height in the cold, and 0.72 eV at 300 K. The two states' parabolas cross 1.3 eV up, which is the classical barrier to capture without light. Any error in HSE06's gap passes into these energies. Stiff modes rule the phonons' mean energy, so the Huang–Rhys factor is a lower bound. The electron is taken from its band's edge, though by this method it first traps itself in this crystal, by 0.79 eV, which would lower the zero-phonon line by as much. In our tests in GaN, this method's emission peaks were 0.15 to 0.9 eV too low.", "By this method a hole also traps itself in the perfect crystal, by 0.64 eV, so no more than the rest of its depth binds it to the defect.", "These numbers aren't settled, and are only for information. Counted from the valence-band top, the runs put the level (+1/0) at 0.54 eV.", "O₂ is taken as no richer than at 1000 K and 1 bar, and all else is at 0 K. With the Fermi level less than 3.49 eV below the conduction-band bottom its energy is below zero, so it would form until it had pushed the Fermi level back."]}, "run_times": {"this_property": ["Our DFT code, r²SCAN single point (10 atoms, 4×4×4 k-mesh): 6 s on 4 vCPUs (AMD EPYC).", "Our DFT code, HSE06 single point with band energies (10 atoms, 3×3×3 k-mesh, bands at 4 k-points): 30 s on 16 vCPUs (AMD EPYC).", "Our DFT code, r²SCAN single point with band energies (10 atoms, 5×5×5 k-mesh, bands at 4 k-points): 7 s on 4 vCPUs (AMD EPYC).", "Our DFT code, r²SCAN DFPT Γ-point phonons, permittivity and Born charges with their ground state (10 atoms, 4×4×4 k-mesh, further k-points of its own for the field's response): 24 s on 16 vCPUs (AMD EPYC).", "pydefect, finite-size charge corrections, 15 runs: 2 to 3 s each on 4 vCPUs, summing to 36 s.", "Its runs, timed or not, include those on the perfect crystal, and any on an element, but not those behind its hull of competing phases."]}}